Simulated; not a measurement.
{"formula": "SrTeSe2", "space_group": "Pm", "property": "self-trapping of a carrier as a small polaron", "of": {"carrier": "electron"}, "method": {"name": "r²SCAN+rVV10 supercell at one k-point, searched from several distortions in PBEsol, with the carrier's self-interaction avoided by taking its energy from an orbital of the distorted, neutral cell and its forces from a run with a twentieth of it", "program": "VASP 6.6.1, with our DFT code for the permittivities", "known_error": "In 34 cases in oxides and halides, of which only three were free holes, it agreed with measurement on whether a carrier traps itself."}, "notes": ["A starting distortion around a single atom was calculated for Te, and for no other element.", "Only a few of the crystal's bonds and sites were distorted, so a trap elsewhere isn't ruled out.", "The values leave out spin–orbit coupling.", "The remaining notes are on the crystal's structure and ground state.", "Without spin–orbit coupling, a narrow gap in r²SCAN+rVV10 of a compound of Sb, Te, Hg or Tl can be too wide as well as too narrow.", "With spin–orbit coupling a gap in r²SCAN+rVV10 is usually too narrow, so it needn't be nearer the real one than the gap without."], "values": {"trapping_energy_eV": 0.0}, "structure": {"cell": {"a": 4.434, "b": 7.746, "c": 7.077, "beta": 92.34}, "sites": [["Sr", "1a", 0, 0, 0], ["Sr", "1b", 0.0126, 0.5, 0.3013], ["Te", "1a", 0.2559, 0, 0.4734], ["Te", "1b", 0.3258, 0.5, 0.8731], ["Se", "2c", -0.0094, 0.25, 0.6492], ["Se", "2c", 0.5133, 0.2546, 0.1405]], "relaxed_in": "r²SCAN+rVV10", "starting_structure": "a calculated one from the Alexandria database"}, "ground_state": {"method": "r²SCAN+rVV10", "program": "our DFT code", "energy_above_hull_meV_per_atom": 56, "magnetic_order": "none"}, "notes_on_the_results": {"notes": ["The supercell has 48 atoms, and its images lie 11.5 Å apart. In that cell, at one mean-value k-point, away from Γ, VASP relaxed three starting distortions with PBEsol, in which none bound the electron, and then the likeliest of them with r²SCAN+rVV10. In r²SCAN+rVV10, at that k-point, the undistorted cell's lowest empty orbital is 50% on Te and 47% on Se, counting only what lies within spheres about the atoms, which would miss much of it if it is s-like.", "No self-trapped electron was found. From the likeliest starting structure it spread too far to count as localised in both functionals, even when the forces that it exerts on the atoms were artificially increased. So the trapping energy is given as 0. A large polaron, wider than the cell, isn't ruled out."]}, "run_times": {"this_property": ["Our DFT code, r²SCAN single point, 2 runs (8 atoms): 14 s (45 k-points) and 21 s (168 k-points) on 4 vCPUs (AMD EPYC).", "Our DFT code, r²SCAN single point with band energies (8 atoms, 90 k-points, bands at 176 k-points): 17 s on 16 vCPUs (AMD EPYC).", "Our DFT code, r²SCAN single point with band energies, 2 runs (8 atoms, 90 k-points): 19 s (bands at 20 k-points) and 25 s (bands at 30 k-points) on 4 vCPUs (AMD EPYC).", "Our DFT code, r²SCAN DFPT Γ-point phonons, permittivity and Born charges with their ground state (8 atoms, 90 k-points, 420-point k-mesh for the density and further k-points of its own for the field's response): 90 s on 16 vCPUs (AMD EPYC)."]}}